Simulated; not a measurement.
{"formula": "Ni3Zn2Ge", "space_group": "P-3m1", "property": "plasma frequency and Fermi velocity", "method": {"name": "r²SCAN", "program": "The DFT code and BoltzTraP2 26.3.1", "known_error": "In our tests on 28 metals, its plasma frequencies missed the measured ones by 13% in the median and were mostly too high, most of all in the magnets Fe and FeSn, at 1.7 and 2.6 times the measured."}, "notes": ["BoltzTraP2 interpolated the bands from 336 irreducible k-points. The sums over the Fermi surface are at 300 K, without spin–orbit coupling. The plasma frequency is Drude's, unscreened. All electrons are taken to have one mean free path λ, which isn't calculated. Correlations that make electrons heavier are left out."], "values": {"plasma_frequency_eV": 6.49, "rms_fermi_velocity_1e5_m_per_s": 6.28, "resistivity_times_mean_free_path_1e-16_ohm_m2": 7.49, "lowest_plasma_frequency_eV": 6.33, "highest_plasma_frequency_eV": 6.57, "resistivity_times_mean_free_path_along_best_axis_1e-16_ohm_m2": 7.19, "resistivity_times_mean_free_path_along_worst_axis_1e-16_ohm_m2": 8.17}, "structure": {"cell": {"a": 4.045, "c": 4.972}, "sites": [["Ni", "1a", 0, 0, 0], ["Ni", "2d", "1/3", "2/3", 0.3515], ["Zn", "2d", "1/3", "2/3", 0.8524], ["Ge", "1b", 0, 0, 0.5]], "relaxed_in": "r²SCAN", "starting_structure": "a calculated one from the Alexandria database"}, "ground_state": {"method": "r²SCAN", "program": "dft", "energy_above_hull_meV_per_atom": 15, "magnetic_order": "none"}, "notes_on_the_results": {"notes": ["The plasma frequency is 6.57 eV in the ab plane and 6.33 along c, with a root mean square of 6.49. On their own k-mesh, these sums have 0.48 states per eV and atom at the Fermi level.", "The resistivity times λ is 7.19 × 10⁻¹⁶ Ω m² in the ab plane and 8.17 along c, with a harmonic mean of 7.49."]}, "run_times": {"this_property": ["r²SCAN single point with band energies, 3 runs (6 atoms, 800 k-points): from 12 s (bands at 131 k-points) to 20 s (bands at 320 k-points) on 4 vCPUs (AMD EPYC), summing to 46 s.", "BoltzTraP2, band interpolation and Boltzmann transport, 2 runs (6 atoms, 4 bands): 17 s (131 irreducible k-points) and 18 s (336 irreducible k-points) on 4 vCPUs (AMD EPYC).", "Together these used 5.4 vCPU-minutes."]}}